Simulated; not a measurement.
{"formula": "TiNb2O7", "space_group": "Cm", "property": "band gap under pressure", "method": {"name": "r²SCAN, from cells of slightly less and more volume with the shape and atoms relaxed, at 0 K", "program": "dft", "known_error": "In our tests of r²SCAN on nine mostly stiff crystals without moments, the gap's dE/d ln V was on average 1.0 eV from the measured one and its dE/dP 7 meV per GPa, though a soft crystal's error per GPa can be many times that."}, "notes": ["The remaining notes are on the crystal's structure and ground state.", "The gap in r²SCAN is typically 20 to 30% too narrow, by our tests."], "caution": "Some of these results are doubtful; see the notes after them.", "values": {"gap_slope_with_pressure_meV_per_GPa": -7.6, "gap_slope_with_log_volume_eV": 1.22, "least_direct_gap_slope_with_log_volume_eV": 1.18, "hydrostatic_bulk_modulus_GPa": 161}, "structure": {"cell": {"a": 20.558, "b": 3.809, "c": 11.908, "beta": 120.61}, "sites": [["Ti", "2a", 0, 0, 0], ["Ti", "2a", 0.2161, 0, 0.728], ["Ti", "2a", 0.5937, 0, 0.725], ["Nb", "2a", 0.1106, 0, 0.3647], ["Nb", "2a", 0.1772, 0, 0.9891], ["Nb", "2a", 0.2931, 0, 0.3643], ["Nb", "2a", 0.3684, 0, 0.9897], ["Nb", "2a", 0.4126, 0, 0.7351], ["Nb", "2a", 0.4772, 0, 0.3646], ["O", "2a", 0.0013, 0, 0.3614], ["O", "2a", 0.0431, 0, 0.1683], ["O", "2a", 0.0839, 0, 0.9817], ["O", "2a", 0.1198, 0, 0.7646], ["O", "2a", 0.1669, 0, 0.5494], ["O", "2a", 0.193, 0, 0.3443], ["O", "2a", 0.2432, 0, 0.163], ["O", "2a", 0.2675, 0, 0.9433], ["O", "2a", 0.3165, 0, 0.7797], ["O", "2a", 0.3437, 0, 0.5578], ["O", "2a", 0.3922, 0, 0.3744], ["O", "2a", 0.4184, 0, 0.17], ["O", "2a", 0.4667, 0, 0.9569], ["O", "2a", 0.5035, 0, 0.7405], ["O", "2a", 0.5424, 0, 0.5525], ["O", "2a", 0.5832, 0, 0.3574], ["O", "2a", 0.6654, 0, 0.9398], ["O", "2a", 0.6946, 0, 0.7358], ["O", "2a", 0.7924, 0, 0.356], ["O", "2a", 0.8907, 0, 0.9834], ["O", "2a", 0.9214, 0, 0.7829]], "relaxed_in": "r²SCAN", "starting_structure": "a calculated one from the Materials Project"}, "ground_state": {"method": "r²SCAN", "program": "dft", "energy_above_hull_meV_per_atom": 9, "band_gap_eV": 2.52, "magnetic_order": "none"}, "notes_on_the_results": {"notes": ["With 2% less and more volume (steps of 0.02 in ln V), and the shape and atoms relaxed, the pressure changes by +3.27 and −3.17 GPa, which is a bulk modulus of 161 GPa. Each 1% of volume changes a by 0.45%, b by 0.24% and c by 0.42%, and the angles too.", "The r²SCAN gap changes by −21 meV when squeezed and by +27 meV when stretched, so dE/d ln V is 1.22 eV and dE/dP is −7.6 meV per GPa.", "The least direct gap changes by −27 meV when squeezed and by +20 meV when stretched, so its dE/d ln V is 1.18 eV and its dE/dP is −7.3 meV per GPa.", "Its elastic constants didn't settle whether the structure is mechanically stable, and these results are for it with its symmetry kept."]}, "run_times": {"this_property": ["r²SCAN relaxation in a fixed cell, 9 runs (30 atoms, 120 k-points): from 79 s to 2.2 min (both of those: 6 steps) on 16 vCPUs (AMD EPYC), summing to 15 min.", "r²SCAN single point with band energies, 3 runs (30 atoms, 24 k-points, bands at 31 k-points): 17 to 20 s each on 16 vCPUs (AMD EPYC), summing to 55 s.", "Together these used 4.3 vCPU-hours."]}}